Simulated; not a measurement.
{"formula": "Ba6Ir2Ag", "space_group": "P-31m", "property": "Bader charges", "method": {"name": "r²SCAN, with Bader's analysis of the density", "program": "our DFT code", "known_error": "In our tests on over 100 crystals, our DFT code's and VASP's mean charges of an element differed by 0.01 e in the median, and by about 0.3 e at most, in perchlorates, where our DFT code's match a calculation with all the electrons."}, "notes": ["A Bader charge is not an oxidation state: in a salt it's usually smaller, and in an alloy it also counts how the atoms share the space.", "Our own script averages the atoms' charges, and gives any maximum of the density on a bond between two like atoms of a non-metal or metalloid to those atoms.", "The values leave out spin–orbit coupling."], "caution": "Some of these results are doubtful; see the notes after them.", "structure": {"cell": {"a": 7.83, "c": 7.635}, "sites": [["Ba", "6k", 0.3541, 0, 0.2215], ["Ir", "2c", "1/3", "2/3", 0], ["Ag", "1b", 0, 0, 0.5]], "relaxed_in": "r²SCAN", "starting_structure": "a calculated one from the Alexandria database"}, "values": {"mean_charges_e": null}, "ground_state": {"method": "r²SCAN", "program": "our DFT code", "energy_above_hull_meV_per_atom": 34, "magnetic_order": "none"}, "notes_on_the_results": {"notes": ["A run for this analysis departs from the ground state's: a moment differs by 0.16 μB. So one of the two isn't converged, or they are in different states. For that reason its figures, which follow, don't count as the crystal's values.", "Bader charges, in e, as each element's mean: Ba +0.91, Ir −1.99 and Ag −1.42.", "The density has maxima away from the nuclei, whose 0.08 electrons per formula unit belong to no atom.", "The atoms' regions have mean volumes, in Å³, of: Ba 42.2, Ir 45.2 and Ag 58.9.", "The remaining notes are on the crystal's structure and ground state.", "No moments are counted, by the atomic spheres and the net moment, but the run that gives the ground state's energy is spin-polarised, which the real crystal may not be. Its spin density's absolute value adds up to 0.05 μB per atom. Other results here may be for a state without spin."]}, "run_times": {"this_property": ["Our DFT code, r²SCAN single point with Bader charges (9 atoms, 7×7×7 k-mesh, spin-polarised): 71 s on 16 vCPUs (AMD EPYC)."]}}